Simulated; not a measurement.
{"title": "Diffusion of Li through PtAl₂, by Al vacancies", "series": ["Guests in PtAl₂, on the Al site", "Li in intermetallic compounds, on a host atom's site"], "method": "Plane-wave PAW DFT in our DFT code, in a neutral periodic cell of the ideal crystal, of fixed size, at 0 K, with no zero-point energy or spin–orbit coupling. The learned potential PET-OMat-S 1.0 proposed starting structures, and gives none of the values. r²SCAN relaxed them with quicker settings: a 2×2×2 k-mesh, a smearing of 0.2 eV, coarser grids, larger cores for a host's late metals, and plane waves that fade out around 390 eV. r²SCAN's energies are single points at those structures, on a 6×6×6 mesh (interpolated from a coarser one) with that cutoff at 570 eV and a search for lower electronic and magnetic states, and are extrapolated from a smearing of 0.1 eV to none. PBEsol, RPBE and optB86b-vdW gave single points on the coarse mesh, with spin only where r²SCAN has moments and with those structures stretched to each one's own lattice, and take r²SCAN's correction for the mesh.", "search": "The potential found 6 forms and tried 30 paths between them. r²SCAN then made 7 relaxations, screened the saddles that could matter by single points, and made 8 climbing-image elastic bands, from bent starts. No saddle's vibrations were calculated. The search allows one vacancy, within 5.4 Å of the guest, and at most one host atom on a wrong site, so it leaves out clusters of vacancies. This is diffusion through the perfect lattice, while in a real film grain boundaries are often much faster.", "definitions": "The migration barrier is the highest saddle of the lowest path found on which the guest can travel without end, over the defect's lowest form. The pair has to travel as a whole, so the vacancy must also get round the guest, or leave it and come back. A binding energy is positive where the two attract. The activation energies are the highest saddle over the lone guest on its site, with and without the cost of making the vacancy, and hold at low temperature while few guests are paired. But where a vacancy costs less than the binding energy, most guests on these sites are paired in equilibrium, so the one with equilibrium vacancies counts from the pair, and equals the migration barrier. Clusters aren't allowed for. A guest that prefers another sort of site has to pay that difference too. A removed host atom goes to a reservoir at either of two limits. Each is where the host meets that pure element (face-centred cubic Pt; face-centred cubic Al) or, if that comes first, where the other element's vacancies cost nothing. Each method has its own limits, which are named as in r²SCAN. These are outer bounds, which ignore antisites, the host's other compounds and any that the guest would form. A relaxation volume is by how much the defect would swell a free crystal, and directions are on the conventional cell's three axes.", "known_errors": "Against measurements, the main method's activation energies with equilibrium vacancies, taken at a pure element's chemical potential or midway between the two and not at these records' narrower limits, were 51% off on average (2.25 eV, and at worst 101% too high, for Mo in MoSi₂) for 10 cases in TiC, ZrC, NbC, NiAl, MoSi₂, TiSi₂, CoSi₂ and TiN, and 9 were too high. That misses our mark for the values. The other functionals erred alike. The cell's size and the search's limits explain a part. The rest, which wasn't tested, is probably that real samples are off stoichiometry, and diffuse by clusters of defects or along boundaries. So diffusion in a real film may be many decades faster. The barrier wasn't checked apart from the other terms. In tests, a final mesh 1.6 times as dense moved 9 barriers by 0.01 eV on average (0.4% of their size, and 0.03 eV at most), and 21 vacancies' formation energies by 0.03 eV on average (1.4% of their size, and 0.13 eV at most). Cells of twice the size moved 14 barriers by 0.09 eV on average (3.0% of their size, and 0.39 eV at most), and 12 vacancies' formation energies by 0.07 eV on average (2.3% of their size, and 0.29 eV at most). VASP in our DFT code's place moved 7 barriers by 0.01 eV on average (0.3% of their size, and 0.02 eV at most), and 4 vacancies' formation energies by 0.01 eV on average (0.3% of their size, and 0.02 eV at most). The search can miss a lower path or form. Of 53 routes that a test searched again, twice as hard and with other potentials, 4 ended with a saddle or a resting form over 0.1 eV lower, and 2 with one that much higher, by up to 23% of the barrier. Binding energies are less sure in proportion. The denser mesh moved 7 of them by 0.03 eV on average (9% of their size, and 0.06 eV at most), and the larger cells moved 10 by 0.04 eV (10%, and 0.14 eV at most).", "host": {"name": "PtAl₂", "structure": "fluorite", "space_group": "Fm-3m (225)", "r²SCAN lattice constants, Å": [5.906, 5.906, 5.906], "r²SCAN bulk modulus, GPa": 141, "supercell": "96 sites, at least 11.81 Å from their images", "formation energy, eV per atom": {"r²SCAN": -0.97, "PBEsol": -0.87, "RPBE": -0.88, "optB86b-vdW": -0.88}, "r²SCAN mean Bader charges, e": {"Pt": -4.03, "Al": 2.02}, "r²SCAN chemical potentials, in eV from the pure elements'": {"Pt-rich": {"Pt": 0.0, "Al": -1.45}, "Al-rich": {"Pt": -2.9, "Al": 0.0}}}, "values": {"migration barrier, eV": {"r²SCAN": 0.98, "PBEsol": 0.9, "RPBE": 0.86, "optB86b-vdW": 0.89}, "vacancy's formation energy, eV": {"against pure Al": {"r²SCAN": 2.47, "PBEsol": 2.51, "RPBE": 2.12, "optB86b-vdW": 2.34}, "Pt-rich": {"r²SCAN": 1.02, "PBEsol": 1.21, "RPBE": 0.8, "optB86b-vdW": 1.01}, "Al-rich": {"r²SCAN": 2.47, "PBEsol": 2.51, "RPBE": 2.12, "optB86b-vdW": 2.34}}, "activation energy with equilibrium vacancies, eV": {"Pt-rich": {"r²SCAN": 2.0, "PBEsol": 2.12, "RPBE": 1.66, "optB86b-vdW": 1.9}, "Al-rich": {"r²SCAN": 3.45, "PBEsol": 3.41, "RPBE": 2.98, "optB86b-vdW": 3.23}}, "binding energy of the lowest pair, eV": {"r²SCAN": 0.0, "PBEsol": -0.01, "RPBE": 0.01, "optB86b-vdW": 0.0}, "activation energy at a fixed concentration of vacancies, eV": {"r²SCAN": 0.98, "PBEsol": 0.91, "RPBE": 0.85, "optB86b-vdW": 0.89}, "r²SCAN binding energy of a pair 5.11 Å apart, eV": 0.0, "the path's highest hop that moves the guest": {"in which": "the guest moves 2.64 Å", "its top over the lowest pair, eV": {"r²SCAN": 0.22, "PBEsol": 0.22, "RPBE": 0.21, "optB86b-vdW": 0.23}}, "directions": "That barrier is for travel in all three dimensions.", "agreement": "r²SCAN, PBEsol, RPBE and optB86b-vdW put the migration barrier from 0.86 to 0.98 eV, a spread of 12% of r²SCAN's value."}, "rates": {"about": "Each is log₁₀ of a rate in s⁻¹, as ν exp(−E/kT) with that functional's energy. ν is 4.5 THz, the frequency in a sine-shaped well of the limiting hop's r²SCAN height, length and mass. That leaves out the entropy and the number of equivalent hops, which can add two or more decades, and an error of 0.1 eV is 0.75 decades at 400 °C.", "one pair's passages over the highest saddle": {"100 °C": {"r²SCAN": -0.6, "PBEsol": 0.5, "RPBE": 1.0, "optB86b-vdW": 0.7}, "400 °C": {"r²SCAN": 5.3, "PBEsol": 5.9, "RPBE": 6.2, "optB86b-vdW": 6.0}, "800 °C": {"r²SCAN": 8.1, "PBEsol": 8.4, "RPBE": 8.6, "optB86b-vdW": 8.5}}}, "the lowest form, in r²SCAN": {"form": "The guest is on a site of Al, 0.16 Å from its centre. Empty site: Al (2.8 Å from the guest).", "guest's nearest atoms' distances, Å": {"Pt": [2.6, 2.6, 2.68, 2.68], "Al": [2.94, 2.94, 2.94, 2.94, 3.07]}, "guest's Bader charge, e": 0.86, "guest's Bader volume, Å³": 3.5, "guest's moment, μB": 0.0, "relaxation volume, Å³": -4.1, "atoms around the guest (x y z from it, Å)": "Pt 1.57 -1.34 -1.57; Pt -1.57 -1.34 1.57; Pt -1.50 1.64 -1.50; Pt 1.50 1.64 1.50; Al -2.93 0.15 -0.01; Al -0.01 0.15 -2.93; Al 2.94 0.15 0.01; Al 0.01 0.15 2.94; Al 0.00 3.07 0.00"}, "the highest saddle, in r²SCAN": {"on a hop in which": "an atom of Al moves 2.93 Å", "that atom's nearest atoms' distances, Å": {"Pt": [2.43, 2.44, 2.94, 3.13], "Al": [2.83, 2.88, 2.92], "Li": [2.87]}, "guest's nearest atoms' distances, Å": {"Pt": [2.58, 2.6, 2.63, 2.63], "Al": [2.87, 2.9, 2.9, 2.92, 2.94, 2.99]}, "guest's Bader charge, e": 0.85, "guest's Bader volume, Å³": 3.3, "guest's moment, μB": 0.0, "relaxation volume, Å³": -4.6, "atoms around the guest (x y z from it, Å)": "Pt 1.53 1.47 1.46; Pt 1.38 -1.59 -1.53; Pt -1.50 1.49 -1.56; Pt -1.53 -1.44 1.59; Al -1.54 -2.33 -0.67; Al 0.01 2.90 -0.04; Al 2.90 -0.08 -0.04; Al 0.04 -0.01 2.92; Al -2.94 0.03 -0.01; Al -0.04 -0.05 -2.99"}, "path": {"about": "Energies here are r²SCAN's with the quicker settings, over form A, which is the lowest with the final ones. These hops can be repeated without end, and each round advances the guest by 2.09 Å along [1 -1 0] on average.", "forms": {"A": {"energy, eV": 0.0, "form": "The guest is on a site of Al, 0.16 Å from its centre. Empty site: Al (2.8 Å from the guest)."}, "B": {"energy, eV": 0.0, "form": "The guest is on a site of Al, 0.02 Å from its centre. Empty site: Al (4.2 Å from the guest)."}}, "hops": [{"from": "A", "to": "B", "in which": "an atom of Al moves 2.93 Å", "top, eV": 0.95}, {"from": "B", "to": "A", "in which": "an atom of Al moves 2.93 Å", "top, eV": 0.95}, {"from": "A", "to": "A", "in which": "the guest moves 2.64 Å", "top, eV": 0.24}]}, "run_times": ["r²SCAN relaxation of the perfect supercell, in our DFT code (96 atoms): 54 s on 16 vCPUs (Intel Xeon).", "r²SCAN single points at the full cutoff, on the fine mesh with a search for lower electronic states, and on the coarse mesh, in our DFT code, 8 runs (95 to 96 atoms): 27 to 35 s each on one H100.", "single points in PBEsol, RPBE, optB86b-vdW, in our DFT code, 4 runs (95 to 96 atoms): 9 to 35 s each on one H100.", "relaxations of a reference crystal or molecule in each functional, in our DFT code, 8 runs (1 to 3 atoms): 6 to 21 s each on 8 vCPUs (AMD EPYC).", "a search for forms and paths with the learned potential PET-OMat-S 1.0, which only proposes structures (95 atoms): 345 s on 8 vCPUs (AMD EPYC).", "a stretch of the search for the lowest path, which is many r²SCAN relaxations and elastic bands, in our DFT code (95 atoms): 129 s on one H100.", "a search for single sites' forms with the learned potential PET-OMat-S 1.0, which only proposes structures, 2 runs (95 to 96 atoms): 70 to 190 s each on 4 vCPUs (AMD EPYC, Intel Xeon).", "r²SCAN relaxations of one site, in our DFT code, 2 runs (95 to 96 atoms): 23 to 40 s each on 8 vCPUs (AMD EPYC, Intel Xeon 6975P-C)."]}